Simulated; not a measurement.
{"formula": "GdTi2O5", "space_group": "Pbam", "property": "relaxed structure and formation energy", "method": {"name": "r²SCAN+U (U = 1.4 eV on Ti)", "program": "dft", "known_error": "On oxides and halides with a U in our tests, it missed measured formation enthalpies by 0.03 eV per atom and volumes by 1% on average. Its competing phases and elements may have used one too. Put on one zero, their energies agreed within 0.13 meV per atom in nine of ten, but about one magnetic run in fifty ended in another state."}, "notes": ["A learned potential took the relaxation's first steps, and DFT finished it. No distortion of lower symmetry was looked for, except any that an order of spins or orbitals brings, so the crystal may be unstable against one.", "The hull is built from a list of measured and predicted phases of these elements, in the same method. Most of those were relaxed by a learned potential and then loosely by DFT, which in a few left the potential's cell as it was.", "The energies of the metals with a U, and of O₂, F₂ and Cl₂, each have a shift that is fitted to measured formation enthalpies.", "A label such as Ti1 counts that element's sites, in the structure's order.", "The formation energy is relative to ferromagnetic hcp Gd, Ti's fitted energy and O₂'s fitted energy.", "Our list of phases has no other structure of this formula, so none was compared.", "In our tests on oxides, the gap in r²SCAN with a U missed measured ones by 0.5 eV on average, and was about as often too wide as too narrow.", "r²SCAN+U can choose the wrong magnetic order, or give one to a crystal that really has none."], "caution": "Some of these results are doubtful; see the notes after them.", "values": {"formation_energy_eV_per_atom": -3.475, "energy_above_hull_meV_per_atom": 0, "band_gap_eV": 0.81, "gap_is_direct": false, "least_direct_gap_eV": 0.99, "density_g_per_cm3": 5.77, "volume_Å3_per_atom": 11.97, "magnetic_order": "antiferromagnetic", "kind_of_order_is_decided_in_this_method": false, "net_moment_μB_per_formula_unit": 0.0, "dimensions_of_bonding": 3, "is_polar": false, "nearest_neighbours_Å": {"Ti–O": 1.75, "Gd–O": 2.34}, "neighbours": {"Gd": "8 O at 2.34 to 2.63 Å", "Ti1": "6 O (2 at 1.98, 2 at 2.02 and 2 at 2.07 Å) [TiO₆ octahedron, angles 85 to 94°]", "Ti2": "5 O (1 at 1.75, 2 at 1.92 and 2 at 1.99 Å) [TiO₅ square pyramid]", "O1 and O2": "2 Ti at 1.99 to 2.02 Å (91 to 100° apart) and 2 Gd at 2.34 to 2.46 Å", "O3": "3 Ti (1 at 1.75 and 2 at 2.07 Å)", "O4": "2 Ti at 1.92 and 1.98 Å (127° apart) and 2 Gd at 2.41 and 2.63 Å"}, "shortest_distances_of_other_pairs_Å": {"Ti–Ti": 2.9, "Gd–Ti": 3.37, "Gd–Gd": 3.64}, "lowest_mixture_of_other_formulas": [{"formula": "Gd2Ti2O7", "space_group": "Fd-3m", "share_of_atoms": 0.458, "formation_energy_eV_per_atom": -3.621, "structure_is_from": "the Materials Project"}, {"formula": "Ti3O5", "space_group": "Cmc2_1", "share_of_atoms": 0.333, "formation_energy_eV_per_atom": -3.22, "structure_is_from": "our own calculations"}, {"formula": "GdTiO3", "space_group": "Pnma", "share_of_atoms": 0.208, "formation_energy_eV_per_atom": -3.549, "structure_is_from": "the Materials Project"}], "energy_above_that_mixture_meV_per_atom": -3}, "structure": {"cell": {"a": 7.611, "b": 8.592, "c": 5.857}, "sites": [["Gd", "4g", 0.1439, 0.331, 0], ["Ti", "4e", 0, 0, 0.2474], ["Ti", "4h", 0.1161, 0.6456, 0.5], ["O", "4f", 0, 0.5, 0.2822], ["O", "4g", 0.1732, 0.0593, 0], ["O", "4h", 0.1633, 0.087, 0.5], ["O", "8i", 0.1088, 0.7905, 0.2501]], "relaxed_in": "r²SCAN+U (U = 1.4 eV on Ti)", "before_relaxation": {"source": "a guess, made by putting other elements into another crystal's structure, and relaxing or resizing it with learned potentials", "space_group": "Pbam", "cell": {"a": 7.608, "b": 8.65, "c": 5.788}, "sites": [["Gd", "4g", 0.1424, 0.33, 0], ["Ti", "4e", 0, 0, 0.2523], ["Ti", "4h", 0.1131, 0.6448, 0.5], ["O", "4f", 0, 0.5, 0.2771], ["O", "4g", 0.168, 0.0577, 0], ["O", "4h", 0.1627, 0.0823, 0.5], ["O", "8i", 0.1047, 0.7907, 0.2481]]}}, "notes_on_the_results": {"notes": ["The Ti₃O₅ in the mixture lies 24 meV per atom below a measured form, which is in space group C2/m (COD 2310725).", "The relaxed crystal is itself among the listed phases, one built by analogy with a form of GdMn₂O₅.", "The magnetic order is undecided, since the lowest states are too close to rank with confidence.", "Occupations of the d shells' natural orbitals, out of 1 for each spin, with U = 1.4 eV on Ti: Ti1, majority 0.90, 0.25, 0.21, 0.12 × 2 and minority 0.23, 0.21, 0.12, 0.11, 0.10; Ti2, 0.29, 0.28, 0.20, 0.19, 0.14 in both spins.", "The electrons with a U may settle in several states, and this is the lowest that a search found in this cell.", "The band gap is indirect, from the zone-boundary point k = (0.5, 0, 0.5) to Γ. The least direct gap lies at a point near k = (0, 0, 0.42). Here k is in the reciprocal axes of the conventional cell."]}, "run_times": {"relaxation_and_ground_state": ["The learned potential PET-OMat, first guess at the structure, which DFT may not use (32 atoms): 18 s on 4 vCPUs (Intel Xeon).", "r²SCAN+U single point, 4 runs (32 atoms, spin-polarised): from 30 s (16 k-points, light settings) to 54 s (24 k-points) on 4 vCPUs (AMD EPYC), summing to 2.8 min.", "r²SCAN+U single point, 55 runs (spin-polarised): from 10 s to 6.4 min (both of those: 32 atoms, 48 k-points, light settings) on 16 vCPUs, summing to 50 min.", "r²SCAN+U search for the lowest filling of the orbitals, 2 runs (32 atoms, 8 k-points, spin-polarised, light settings): 44 s to 18 min each on 4 vCPUs (AMD EPYC).", "r²SCAN+U relaxation, 4 runs (32 atoms, 48 k-points, spin-polarised): from 37 s (7 steps) to 2.8 min (9 steps) on 16 vCPUs (AMD EPYC), summing to 6.8 min.", "r²SCAN+U single point (64 atoms, 24 k-points, spin-polarised, light settings): 2.6 min on 16 vCPUs (AMD EPYC).", "r²SCAN+U single point with band energies, 2 runs (32 atoms, 112 k-points, spin-polarised): 1.8 min (bands at 48 k-points) and 2.6 min (bands at 135 k-points) on 16 vCPUs (AMD EPYC).", "Together these used 18 vCPU-hours."]}}